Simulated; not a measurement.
{"material": "amorphous Zr₀.₇Mg₀.₃O₁.₇ on 4H-SiC", "family": "amorphous insulators on GaN and silicon carbide", "design": {"channel": "4H-SiC", "host": "Zr", "guest": "Mg", "share": 0.3, "nitrogen": 0}, "what": "one periodic stack of amorphous Zr₀.₇Mg₀.₃O₁.₇ and 4H-SiC(0001), with two interfaces", "formula": "Mg11Zr26C120H24O75Si120", "method": "Quenched from the melt with the learned potential PET-MAD, and partly relaxed in r²SCAN with the channel's inner planes held. The barriers use this stack's line-up, HSE06 edges for the channel, and dielectric-dependent PBE0 edges for the vibrating glass. The channel is two mirrored halves, whose backs are capped with hydrogen and face each other across a gap.", "check_against_measurements": {"summary": "Barriers for holes were compared with 18 photoemission values from three groups, mostly of simple oxides on GaN. A change of insulator within one group's values was 0.63 eV off, against 1.03 eV for predicting no change, but among the metal oxides alone it was hardly better than predicting no change. Barriers for electrons failed the same check (1.6 eV off, no better than no change), and oxynitrides, the interface's own dipole and the other properties are unchecked.", "properties": {"barrier for holes": {"bar": "missed, with an error in a change of 0.63 eV, where 0.5 was allowed and predicting no change gives 1.03", "least_change_taken_as_resolved": "0.65 eV"}}, "failed": {"barrier for electrons": "an error in a change of 1.63 eV, against a bar of 0.50 and 1.60 for predicting no change"}}, "known_limit": "Against 12 measured cases on GaN and SiC, ten of this method's conduction edges were within about 0.8 eV, as often high as low. MgO's was about 3 eV too low, and that of an oxide of Al and Ti 1.5 eV too high. So a change in the barrier for electrons between insulators was no better than predicting none.", "caveats": ["By our own rule, a cell is partly crystallised if its cations' strongest Bragg peak is over half a perfect crystal's. Glassy ones have 0.15 to 0.4 of it, and some lie between.", "The hybrid's gaps of these glasses can miss those of real films by about 2 eV either way. Silica's is 9.9 eV against a measured 8.9 (Afanas'ev and Stesmans, 2000), and MgO's barriers on GaN are 2.3 eV for holes and 0.1 for electrons, against a measured 1.2 and 2.8 (Supardan and colleagues, 2019)."], "quench_ps": 13.8, "partly_crystallised": false, "strongest_bragg_peak_of_the_cations": 0.337, "barriers_ev": {"electrons": 0.56, "holes": 2.021}, "r2scan_gap_at_one_k_point_ev": 2.986, "largest_force_left_ev_angstrom": 0.044, "structure_from_learned_potential": {"lattice_angstrom": [[9.228, 5.328, 0.0], [-9.228, 5.328, 0.0], [0.0, 0.0, 43.539]], "sites_fractional": [["Si", 0.9991, 0.4985, 0.6296], ["Si", 0.1613, 0.8317, 0.6296], ["Si", 0.9969, 0.9984, 0.6288], ["Si", 0.1626, 0.3274, 0.629], ["Si", 0.3327, 0.6642, 0.6301], ["Si", 0.329, 0.1625, 0.6284], ["Si", 0.4999, 0.4959, 0.6302], ["Si", 0.6652, 0.8271, 0.6296], ["Si", 0.4992, 0.9967, 0.6298], ["Si", 0.6633, 0.3292, 0.6291], ["Si", 0.8312, 0.662, 0.629], ["Si", 0.83, 0.165, 0.628], ["C", 0.1658, 0.6659, 0.6157], ["C", 0.3313, 0.9961, 0.6155], ["C", 0.1638, 0.1635, 0.6141], ["C", 0.332, 0.4965, 0.616], ["C", 0.4991, 0.8299, 0.6155], ["C", 0.4976, 0.3299, 0.615], ["C", 0.665, 0.6622, 0.615], ["C", 0.8297, 0.997, 0.6151], ["C", 0.6634, 0.164, 0.6145], ["C", 0.8317, 0.496, 0.6151], ["C", 0.9959, 0.8309, 0.6147], ["C", 0.9985, 0.3322, 0.6147], ["Si", 0.1666, 0.6666, 0.5719], ["Si", 0.333, 0.9991, 0.5718], ["Si", 0.1662, 0.1664, 0.5712], ["Si", 0.3333, 0.4995, 0.5721], ["Si", 0.4997, 0.8326, 0.5719], ["Si", 0.4996, 0.333, 0.5716], ["Si", 0.6662, 0.6658, 0.5716], ["Si", 0.8325, 0.9993, 0.5716], ["Si", 0.6659, 0.1662, 0.5714], ["Si", 0.8331, 0.4992, 0.5716], ["Si", 0.9992, 0.8329, 0.5715], ["Si", 0.9998, 0.3335, 0.5714], ["C", 0.1667, 0.5, 0.5573], ["C", 0.3333, 0.8333, 0.5573], ["C", 0.1667, 1.0, 0.5573], ["C", 0.3333, 0.3333, 0.5573], ["C", 0.5, 0.6667, 0.5573], ["C", 0.5, 0.1667, 0.5573], ["C", 0.6667, 0.5, 0.5573], ["C", 0.8333, 0.8333, 0.5573], ["C", 0.6667, 1.0, 0.5573], ["C", 0.8333, 0.3333, 0.5573], ["C", 0.0, 0.6667, 0.5573], ["C", 0.0, 0.1667, 0.5573], ["Si", 0.1667, 0.5, 0.5138], ["Si", 0.3333, 0.8333, 0.5138], ["Si", 0.1667, 1.0, 0.5138], ["Si", 0.3333, 0.3333, 0.5138], ["Si", 0.5, 0.6667, 0.5138], ["Si", 0.5, 0.1667, 0.5138], ["Si", 0.6667, 0.5, 0.5138], ["Si", 0.8333, 0.8333, 0.5138], ["Si", 0.6667, 1.0, 0.5138], ["Si", 0.8333, 0.3333, 0.5138], ["Si", 0.0, 0.6667, 0.5138], ["Si", 0.0, 0.1667, 0.5138], ["C", 0.1667, 0.6667, 0.4993], ["C", 0.3333, 0.0, 0.4993], ["C", 0.1667, 0.1667, 0.4993], ["C", 0.3333, 0.5, 0.4993], ["C", 0.5, 0.8333, 0.4993], ["C", 0.5, 0.3333, 0.4993], ["C", 0.6667, 0.6667, 0.4993], ["C", 0.8333, 0.0, 0.4993], ["C", 0.6667, 0.1667, 0.4993], ["C", 0.8333, 0.5, 0.4993], ["C", 0.0, 0.8333, 0.4993], ["C", 0.0, 0.3333, 0.4993], ["Si", 0.1667, 0.6667, 0.4559], ["Si", 0.3333, 0.0, 0.4559], ["Si", 0.1667, 0.1667, 0.4559], ["Si", 0.3333, 0.5, 0.4559], ["Si", 0.5, 0.8333, 0.4559], ["Si", 0.5, 0.3333, 0.4559], ["Si", 0.6667, 0.6667, 0.4559], ["Si", 0.8333, 0.0, 0.4559], ["Si", 0.6667, 0.1667, 0.4559], ["Si", 0.8333, 0.5, 0.4559], ["Si", 0.0, 0.8333, 0.4559], ["Si", 0.0, 0.3333, 0.4559], ["C", 1.0, 0.5, 0.4416], ["C", 0.1667, 0.8333, 0.4416], ["C", 0.0, 0.0, 0.4416], ["C", 0.1667, 0.3333, 0.4416], ["C", 0.3333, 0.6667, 0.4416], ["C", 0.3333, 0.1667, 0.4416], ["C", 0.5, 0.5, 0.4416], ["C", 0.6667, 0.8333, 0.4416], ["C", 0.5, 1.0, 0.4416], ["C", 0.6667, 0.3333, 0.4416], ["C", 0.8333, 0.6667, 0.4416], ["C", 0.8333, 0.1667, 0.4416], ["Si", 1.0, 0.5, 0.3981], ["Si", 0.1667, 0.8333, 0.3981], ["Si", 0.0, 0.0, 0.3981], ["Si", 0.1667, 0.3333, 0.3981], ["Si", 0.3333, 0.6667, 0.3981], ["Si", 0.3333, 0.1667, 0.3981], ["Si", 0.5, 0.5, 0.3981], ["Si", 0.6667, 0.8333, 0.3981], ["Si", 0.5, 1.0, 0.3981], ["Si", 0.6667, 0.3333, 0.3981], ["Si", 0.8333, 0.6667, 0.3981], ["Si", 0.8333, 0.1667, 0.3981], ["C", 0.1667, 0.6667, 0.3836], ["C", 0.3333, 0.0, 0.3836], ["C", 0.1667, 0.1667, 0.3836], ["C", 0.3333, 0.5, 0.3836], ["C", 0.5, 0.8333, 0.3836], ["C", 0.5, 0.3333, 0.3836], ["C", 0.6667, 0.6667, 0.3836], ["C", 0.8333, 0.0, 0.3836], ["C", 0.6667, 0.1667, 0.3836], ["C", 0.8333, 0.5, 0.3836], ["C", 0.0, 0.8333, 0.3836], ["C", 0.0, 0.3333, 0.3836], ["H", 0.1667, 0.6667, 0.359], ["H", 0.3333, 0.0, 0.359], ["H", 0.1667, 0.1667, 0.359], ["H", 0.3333, 0.5, 0.359], ["H", 0.5, 0.8333, 0.359], ["H", 0.5, 0.3333, 0.359], ["H", 0.6667, 0.6667, 0.359], ["H", 0.8333, 0.0, 0.359], ["H", 0.6667, 0.1667, 0.359], ["H", 0.8333, 0.5, 0.359], ["H", 0.0, 0.8333, 0.359], ["H", 0.0, 0.3333, 0.359], ["Si", 0.0018, 0.5046, 0.9991], ["Si", 0.1691, 0.8407, 0.9992], ["Si", 0.9983, 0.0037, 0.9979], ["Si", 0.1694, 0.3385, 0.9982], ["Si", 0.3337, 0.6703, 0.9989], ["Si", 0.3345, 0.1701, 0.9997], ["Si", 0.5056, 0.5081, 0.0016], ["Si", 0.6645, 0.8378, 0.003], ["Si", 0.5013, 0.0028, 0.0], ["Si", 0.6666, 0.3361, 0.0001], ["Si", 0.8352, 0.6753, 0.9989], ["Si", 0.8353, 0.17, 0.9992], ["C", 0.167, 0.6712, 0.0133], ["C", 0.3347, 0.0042, 0.014], ["C", 0.166, 0.1699, 0.0129], ["C", 0.334, 0.5037, 0.0138], ["C", 0.4965, 0.835, 0.0153], ["C", 0.5004, 0.3365, 0.0145], ["C", 0.6709, 0.6725, 0.0154], ["C", 0.8353, 0.0049, 0.0145], ["C", 0.6686, 0.1695, 0.0141], ["C", 0.8351, 0.506, 0.0131], ["C", 0.002, 0.8393, 0.0134], ["C", 0.0027, 0.3382, 0.0132], ["Si", 0.1667, 0.6674, 0.0574], ["Si", 0.3333, 0.0006, 0.0577], ["Si", 0.1662, 0.1671, 0.0572], ["Si", 0.3329, 0.5004, 0.0576], ["Si", 0.4987, 0.8333, 0.0582], ["Si", 0.4998, 0.3334, 0.0579], ["Si", 0.6678, 0.6674, 0.0584], ["Si", 0.8343, 0.0014, 0.0578], ["Si", 0.6671, 0.1669, 0.0576], ["Si", 0.834, 0.5014, 0.0573], ["Si", 0.0003, 0.8346, 0.0574], ["Si", 0.0006, 0.3342, 0.0573], ["C", 0.1667, 0.5, 0.0722], ["C", 0.3333, 0.8333, 0.0722], ["C", 0.1667, 1.0, 0.0722], ["C", 0.3333, 0.3333, 0.0722], ["C", 0.5, 0.6667, 0.0722], ["C", 0.5, 0.1667, 0.0722], ["C", 0.6667, 0.5, 0.0722], ["C", 0.8333, 0.8333, 0.0722], ["C", 0.6667, 1.0, 0.0722], ["C", 0.8333, 0.3333, 0.0722], ["C", 0.0, 0.6667, 0.0722], ["C", 0.0, 0.1667, 0.0722], ["Si", 0.1667, 0.5, 0.1157], ["Si", 0.3333, 0.8333, 0.1157], ["Si", 0.1667, 1.0, 0.1157], ["Si", 0.3333, 0.3333, 0.1157], ["Si", 0.5, 0.6667, 0.1157], ["Si", 0.5, 0.1667, 0.1157], ["Si", 0.6667, 0.5, 0.1157], ["Si", 0.8333, 0.8333, 0.1157], ["Si", 0.6667, 1.0, 0.1157], ["Si", 0.8333, 0.3333, 0.1157], ["Si", 0.0, 0.6667, 0.1157], ["Si", 0.0, 0.1667, 0.1157], ["C", 0.1667, 0.6667, 0.1301], ["C", 0.3333, 0.0, 0.1301], ["C", 0.1667, 0.1667, 0.1301], ["C", 0.3333, 0.5, 0.1301], ["C", 0.5, 0.8333, 0.1301], ["C", 0.5, 0.3333, 0.1301], ["C", 0.6667, 0.6667, 0.1301], ["C", 0.8333, 0.0, 0.1301], ["C", 0.6667, 0.1667, 0.1301], ["C", 0.8333, 0.5, 0.1301], ["C", 0.0, 0.8333, 0.1301], ["C", 0.0, 0.3333, 0.1301], ["Si", 0.1667, 0.6667, 0.1735], ["Si", 0.3333, 0.0, 0.1735], ["Si", 0.1667, 0.1667, 0.1735], ["Si", 0.3333, 0.5, 0.1735], ["Si", 0.5, 0.8333, 0.1735], ["Si", 0.5, 0.3333, 0.1735], ["Si", 0.6667, 0.6667, 0.1735], ["Si", 0.8333, 0.0, 0.1735], ["Si", 0.6667, 0.1667, 0.1735], ["Si", 0.8333, 0.5, 0.1735], ["Si", 0.0, 0.8333, 0.1735], ["Si", 0.0, 0.3333, 0.1735], ["C", 1.0, 0.5, 0.1878], ["C", 0.1667, 0.8333, 0.1878], ["C", 0.0, 0.0, 0.1878], ["C", 0.1667, 0.3333, 0.1878], ["C", 0.3333, 0.6667, 0.1878], ["C", 0.3333, 0.1667, 0.1878], ["C", 0.5, 0.5, 0.1878], ["C", 0.6667, 0.8333, 0.1878], ["C", 0.5, 1.0, 0.1878], ["C", 0.6667, 0.3333, 0.1878], ["C", 0.8333, 0.6667, 0.1878], ["C", 0.8333, 0.1667, 0.1878], ["Si", 1.0, 0.5, 0.2313], ["Si", 0.1667, 0.8333, 0.2313], ["Si", 0.0, 0.0, 0.2313], ["Si", 0.1667, 0.3333, 0.2313], ["Si", 0.3333, 0.6667, 0.2313], ["Si", 0.3333, 0.1667, 0.2313], ["Si", 0.5, 0.5, 0.2313], ["Si", 0.6667, 0.8333, 0.2313], ["Si", 0.5, 1.0, 0.2313], ["Si", 0.6667, 0.3333, 0.2313], ["Si", 0.8333, 0.6667, 0.2313], ["Si", 0.8333, 0.1667, 0.2313], ["C", 0.1667, 0.6667, 0.2458], ["C", 0.3333, 0.0, 0.2458], ["C", 0.1667, 0.1667, 0.2458], ["C", 0.3333, 0.5, 0.2458], ["C", 0.5, 0.8333, 0.2458], ["C", 0.5, 0.3333, 0.2458], ["C", 0.6667, 0.6667, 0.2458], ["C", 0.8333, 0.0, 0.2458], ["C", 0.6667, 0.1667, 0.2458], ["C", 0.8333, 0.5, 0.2458], ["C", 0.0, 0.8333, 0.2458], ["C", 0.0, 0.3333, 0.2458], ["H", 0.1667, 0.6667, 0.2704], ["H", 0.3333, 0.0, 0.2704], ["H", 0.1667, 0.1667, 0.2704], ["H", 0.3333, 0.5, 0.2704], ["H", 0.5, 0.8333, 0.2704], ["H", 0.5, 0.3333, 0.2704], ["H", 0.6667, 0.6667, 0.2704], ["H", 0.8333, 0.0, 0.2704], ["H", 0.6667, 0.1667, 0.2704], ["H", 0.8333, 0.5, 0.2704], ["H", 0.0, 0.8333, 0.2704], ["H", 0.0, 0.3333, 0.2704], ["O", 0.8278, 0.1701, 0.6656], ["O", 0.8463, 0.4717, 0.7215], ["O", 0.6098, 0.1886, 0.7294], ["O", 0.0034, 0.5038, 0.6678], ["O", 0.5183, 0.3707, 0.903], ["O", 0.3542, 0.9735, 0.9014], ["Zr", 0.6721, 0.632, 0.7015], ["Zr", 0.0075, 0.6815, 0.9321], ["O", 0.5843, 0.7328, 0.7241], ["O", 0.9404, 0.1095, 0.8474], ["O", 0.2011, 0.2004, 0.7922], ["O", 0.8458, 0.6979, 0.9603], ["Zr", 0.5224, 0.8935, 0.8206], ["O", 0.0864, 0.647, 0.844], ["O", 0.326, 0.6702, 0.9608], ["O", 0.3251, 0.7195, 0.793], ["O", 0.5335, 0.5268, 0.8535], ["Zr", 0.7775, 0.8403, 0.9331], ["O", 0.2151, 0.1973, 0.9072], ["Zr", 0.6961, 0.5102, 0.878], ["O", 0.3216, 0.1592, 0.6659], ["O", 0.1429, 0.4323, 0.7836], ["O", 0.6962, 0.8269, 0.8424], ["Mg", 0.5106, 0.1232, 0.8712], ["O", 0.1058, 0.9531, 0.8445], ["Zr", 0.1917, 0.8332, 0.869], ["O", 0.3314, 0.1736, 0.9617], ["Zr", 0.0025, 0.4576, 0.7559], ["O", 0.6634, 0.812, 0.6675], ["O", 0.1683, 0.8472, 0.9608], ["Mg", 0.2129, 0.0232, 0.9292], ["O", 0.3424, 0.4898, 0.9054], ["O", 0.1529, 0.8666, 0.7254], ["O", 0.8313, 0.6665, 0.8421], ["O", 0.6501, 0.0729, 0.846], ["O", 0.3586, 0.9522, 0.8387], ["O", 0.0129, 0.6196, 0.7815], ["O", 0.7402, 0.7131, 0.8957], ["O", 0.3351, 0.1674, 0.7248], ["Zr", 0.3833, 0.3629, 0.9364], ["Zr", 0.3402, 0.3508, 0.8695], ["Mg", 0.718, 0.1299, 0.7647], ["O", 0.8693, 0.7345, 0.7223], ["O", 0.6707, 0.3333, 0.9629], ["Zr", 0.3901, 0.0201, 0.7505], ["O", 0.035, 0.065, 0.7255], ["Mg", 0.6623, 0.3775, 0.7579], ["O", 0.8473, 0.1793, 0.9612], ["O", 0.1491, 0.3192, 0.6668], ["O", 0.8847, 0.0003, 0.9027], ["O", 0.5155, 0.5174, 0.9645], ["Zr", 0.1887, 0.4877, 0.6954], ["Zr", 0.2877, 0.0829, 0.8155], ["O", 0.599, 0.8068, 0.7857], ["Zr", 0.8392, 0.2265, 0.8655], ["Zr", 0.8953, 0.8989, 0.8633], ["O", 0.9773, 0.3188, 0.9057], ["Mg", 0.4801, 0.3025, 0.6919], ["O", 0.1365, 0.6106, 0.7228], ["O", 0.9662, 0.3685, 0.8305], ["O", 0.9864, 0.0017, 0.9594], ["O", 0.5274, 0.02, 0.7838], ["O", 0.984, 0.3221, 0.7165], ["Zr", 0.3554, 0.3335, 0.7594], ["O", 0.5639, 0.4453, 0.7271], ["Mg", 0.9534, 0.1367, 0.6946], ["O", 0.4511, 0.2271, 0.7786], ["Zr", 0.6847, 0.6811, 0.8059], ["O", 0.3311, 0.6567, 0.6681], ["Zr", 0.0023, 0.6741, 0.6998], ["O", 0.8461, 0.5106, 0.9102], ["O", 0.8303, 0.6518, 0.6667], ["O", 0.6579, 0.3217, 0.6673], ["O", 0.1867, 0.689, 0.9094], ["O", 0.744, 0.3752, 0.8533], ["Mg", 0.5355, 0.6946, 0.8764], ["O", 0.0013, 0.0098, 0.6662], ["O", 0.2275, 0.942, 0.7807], ["O", 0.5669, 0.8282, 0.9104], ["O", 0.003, 0.507, 0.9601], ["O", 0.3077, 0.4746, 0.7299], ["Zr", 0.1571, 0.0224, 0.6987], ["O", 0.7128, 0.5136, 0.7928], ["Zr", 0.5753, 0.8984, 0.6993], ["Zr", 0.21, 0.5694, 0.8258], ["O", 0.4661, 0.5267, 0.7814], ["O", 0.7534, 0.0441, 0.7211], ["O", 0.4245, 0.8547, 0.7319], ["O", 0.6558, 0.8391, 0.9661], ["O", 0.0452, 0.8436, 0.9014], ["Zr", 0.4123, 0.8462, 0.9298], ["O", 0.6836, 0.192, 0.8999], ["O", 0.8111, 0.3383, 0.7774], ["O", 0.513, 0.4898, 0.6679], ["O", 0.1402, 0.8332, 0.6671], ["O", 0.8647, 0.8208, 0.7832], ["Zr", 0.7769, 0.2802, 0.6994], ["O", 0.5115, 0.9939, 0.6673], ["O", 0.1779, 0.344, 0.9595], ["O", 0.4019, 0.2161, 0.8506], ["O", 0.3898, 0.7137, 0.85], ["Mg", 0.0233, 0.1746, 0.9294], ["Zr", 0.8037, 0.3126, 0.9335], ["Zr", 0.8695, 0.5092, 0.8178], ["O", 0.8831, 0.1164, 0.7797], ["Mg", 0.8611, 0.958, 0.7528], ["O", 0.496, 0.9937, 0.9626], ["Zr", 0.036, 0.2301, 0.8086], ["Mg", 0.0269, 0.8017, 0.766], ["O", 0.2204, 0.3892, 0.8402], ["Zr", 0.4207, 0.6736, 0.7587], ["Mg", 0.1794, 0.5037, 0.929]]}, "structure_after_r2scan": {"lattice_angstrom": [[9.228, 5.328, 0.0], [-9.228, 5.328, 0.0], [0.0, 0.0, 43.539]], "sites_fractional": [["Si", 0.0002, 0.4977, 0.6297], ["Si", 0.1621, 0.8309, 0.6297], ["Si", 0.9982, 0.9978, 0.6289], ["Si", 0.1635, 0.3267, 0.6291], ["Si", 0.3335, 0.6635, 0.6303], ["Si", 0.3299, 0.1617, 0.6288], ["Si", 0.5008, 0.495, 0.6305], ["Si", 0.6664, 0.8267, 0.6297], ["Si", 0.5004, 0.9962, 0.63], ["Si", 0.6644, 0.3281, 0.6295], ["Si", 0.8321, 0.6613, 0.6292], ["Si", 0.8313, 0.1644, 0.6282], ["C", 0.1668, 0.6654, 0.6159], ["C", 0.3323, 0.9955, 0.6158], ["C", 0.165, 0.1631, 0.6143], ["C", 0.333, 0.4959, 0.6162], ["C", 0.4999, 0.8293, 0.6157], ["C", 0.4985, 0.329, 0.6153], ["C", 0.6659, 0.6617, 0.6152], ["C", 0.8309, 0.9965, 0.6152], ["C", 0.6645, 0.1634, 0.6147], ["C", 0.8324, 0.4953, 0.6154], ["C", 0.9968, 0.8302, 0.6148], ["C", 0.9994, 0.3314, 0.6148], ["Si", 0.1668, 0.6666, 0.572], ["Si", 0.3331, 0.9989, 0.572], ["Si", 0.1664, 0.1662, 0.5714], ["Si", 0.3335, 0.4993, 0.5722], ["Si", 0.4999, 0.8325, 0.572], ["Si", 0.4998, 0.3327, 0.5718], ["Si", 0.6664, 0.6657, 0.5718], ["Si", 0.8327, 0.9991, 0.5717], ["Si", 0.666, 0.1661, 0.5715], ["Si", 0.8331, 0.4989, 0.5718], ["Si", 0.9992, 0.8328, 0.5716], ["Si", 1.0, 0.3334, 0.5716], ["C", 0.1667, 0.5, 0.5573], ["C", 0.3333, 0.8333, 0.5573], ["C", 0.1667, 1.0, 0.5573], ["C", 0.3333, 0.3333, 0.5573], ["C", 0.5, 0.6667, 0.5573], ["C", 0.5, 0.1667, 0.5573], ["C", 0.6667, 0.5, 0.5573], ["C", 0.8333, 0.8333, 0.5573], ["C", 0.6667, 1.0, 0.5573], ["C", 0.8333, 0.3333, 0.5573], ["C", 0.0, 0.6667, 0.5573], ["C", 0.0, 0.1667, 0.5573], ["Si", 0.1667, 0.5, 0.5138], ["Si", 0.3333, 0.8333, 0.5138], ["Si", 0.1667, 1.0, 0.5138], ["Si", 0.3333, 0.3333, 0.5138], ["Si", 0.5, 0.6667, 0.5138], ["Si", 0.5, 0.1667, 0.5138], ["Si", 0.6667, 0.5, 0.5138], ["Si", 0.8333, 0.8333, 0.5138], ["Si", 0.6667, 1.0, 0.5138], ["Si", 0.8333, 0.3333, 0.5138], ["Si", 0.0, 0.6667, 0.5138], ["Si", 0.0, 0.1667, 0.5138], ["C", 0.1667, 0.6667, 0.4993], ["C", 0.3333, 0.0, 0.4993], ["C", 0.1667, 0.1667, 0.4993], ["C", 0.3333, 0.5, 0.4993], ["C", 0.5, 0.8333, 0.4993], ["C", 0.5, 0.3333, 0.4993], ["C", 0.6667, 0.6667, 0.4993], ["C", 0.8333, 0.0, 0.4993], ["C", 0.6667, 0.1667, 0.4993], ["C", 0.8333, 0.5, 0.4993], ["C", 0.0, 0.8333, 0.4993], ["C", 0.0, 0.3333, 0.4993], ["Si", 0.1667, 0.6667, 0.4559], ["Si", 0.3333, 0.0, 0.4559], ["Si", 0.1667, 0.1667, 0.4559], ["Si", 0.3333, 0.5, 0.4559], ["Si", 0.5, 0.8333, 0.4559], ["Si", 0.5, 0.3333, 0.4559], ["Si", 0.6667, 0.6667, 0.4559], ["Si", 0.8333, 0.0, 0.4559], ["Si", 0.6667, 0.1667, 0.4559], ["Si", 0.8333, 0.5, 0.4559], ["Si", 0.0, 0.8333, 0.4559], ["Si", 0.0, 0.3333, 0.4559], ["C", 1.0, 0.5, 0.4416], ["C", 0.1667, 0.8333, 0.4416], ["C", 0.0, 0.0, 0.4416], ["C", 0.1667, 0.3333, 0.4416], ["C", 0.3333, 0.6667, 0.4416], ["C", 0.3333, 0.1667, 0.4416], ["C", 0.5, 0.5, 0.4416], ["C", 0.6667, 0.8333, 0.4416], ["C", 0.5, 1.0, 0.4416], ["C", 0.6667, 0.3333, 0.4416], ["C", 0.8333, 0.6667, 0.4416], ["C", 0.8333, 0.1667, 0.4416], ["Si", 1.0, 0.5, 0.3981], ["Si", 0.1667, 0.8333, 0.3981], ["Si", 0.0, 0.0, 0.3981], ["Si", 0.1667, 0.3333, 0.3981], ["Si", 0.3333, 0.6667, 0.3981], ["Si", 0.3333, 0.1667, 0.3981], ["Si", 0.5, 0.5, 0.3981], ["Si", 0.6667, 0.8333, 0.3981], ["Si", 0.5, 1.0, 0.3981], ["Si", 0.6667, 0.3333, 0.3981], ["Si", 0.8333, 0.6667, 0.3981], ["Si", 0.8333, 0.1667, 0.3981], ["C", 0.1667, 0.6667, 0.3836], ["C", 0.3333, 0.0, 0.3836], ["C", 0.1667, 0.1667, 0.3836], ["C", 0.3333, 0.5, 0.3836], ["C", 0.5, 0.8333, 0.3836], ["C", 0.5, 0.3333, 0.3836], ["C", 0.6667, 0.6667, 0.3836], ["C", 0.8333, 0.0, 0.3836], ["C", 0.6667, 0.1667, 0.3836], ["C", 0.8333, 0.5, 0.3836], ["C", 0.0, 0.8333, 0.3836], ["C", 0.0, 0.3333, 0.3836], ["H", 0.1667, 0.6667, 0.359], ["H", 0.3333, 0.0, 0.359], ["H", 0.1667, 0.1667, 0.359], ["H", 0.3333, 0.5, 0.359], ["H", 0.5, 0.8333, 0.359], ["H", 0.5, 0.3333, 0.359], ["H", 0.6667, 0.6667, 0.359], ["H", 0.8333, 0.0, 0.359], ["H", 0.6667, 0.1667, 0.359], ["H", 0.8333, 0.5, 0.359], ["H", 0.0, 0.8333, 0.359], ["H", 0.0, 0.3333, 0.359], ["Si", 0.0012, 0.5035, 0.9994], ["Si", 0.1686, 0.8395, 0.9995], ["Si", 0.9979, 0.0026, 0.9983], ["Si", 0.1692, 0.3375, 0.9985], ["Si", 0.3335, 0.6693, 0.9991], ["Si", 0.3341, 0.1691, 1.0], ["Si", 0.5048, 0.507, 0.0017], ["Si", 0.6645, 0.8369, 0.0029], ["Si", 0.5009, 0.0018, 0.0002], ["Si", 0.6662, 0.335, 0.0003], ["Si", 0.835, 0.6741, 0.9992], ["Si", 0.8349, 0.1692, 0.9995], ["C", 0.1668, 0.6704, 0.0135], ["C", 0.3346, 0.0035, 0.0142], ["C", 0.1658, 0.169, 0.0131], ["C", 0.3339, 0.5031, 0.014], ["C", 0.4969, 0.8344, 0.0153], ["C", 0.5003, 0.3358, 0.0146], ["C", 0.6703, 0.6716, 0.0154], ["C", 0.8347, 0.0039, 0.0146], ["C", 0.668, 0.1685, 0.0143], ["C", 0.8345, 0.5049, 0.0133], ["C", 0.0018, 0.8384, 0.0137], ["C", 0.0024, 0.3373, 0.0134], ["Si", 0.1666, 0.6673, 0.0573], ["Si", 0.3334, 0.0004, 0.0576], ["Si", 0.166, 0.1669, 0.0572], ["Si", 0.3328, 0.5004, 0.0575], ["Si", 0.4987, 0.8331, 0.0581], ["Si", 0.4998, 0.3332, 0.0578], ["Si", 0.6678, 0.6673, 0.0583], ["Si", 0.8341, 0.0011, 0.0578], ["Si", 0.6668, 0.1665, 0.0576], ["Si", 0.8337, 0.5012, 0.0573], ["Si", 0.0002, 0.8343, 0.0574], ["Si", 0.0007, 0.3341, 0.0573], ["C", 0.1667, 0.5, 0.0722], ["C", 0.3333, 0.8333, 0.0722], ["C", 0.1667, 1.0, 0.0722], ["C", 0.3333, 0.3333, 0.0722], ["C", 0.5, 0.6667, 0.0722], ["C", 0.5, 0.1667, 0.0722], ["C", 0.6667, 0.5, 0.0722], ["C", 0.8333, 0.8333, 0.0722], ["C", 0.6667, 1.0, 0.0722], ["C", 0.8333, 0.3333, 0.0722], ["C", 0.0, 0.6667, 0.0722], ["C", 0.0, 0.1667, 0.0722], ["Si", 0.1667, 0.5, 0.1157], ["Si", 0.3333, 0.8333, 0.1157], ["Si", 0.1667, 1.0, 0.1157], ["Si", 0.3333, 0.3333, 0.1157], ["Si", 0.5, 0.6667, 0.1157], ["Si", 0.5, 0.1667, 0.1157], ["Si", 0.6667, 0.5, 0.1157], ["Si", 0.8333, 0.8333, 0.1157], ["Si", 0.6667, 1.0, 0.1157], ["Si", 0.8333, 0.3333, 0.1157], ["Si", 0.0, 0.6667, 0.1157], ["Si", 0.0, 0.1667, 0.1157], ["C", 0.1667, 0.6667, 0.1301], ["C", 0.3333, 0.0, 0.1301], ["C", 0.1667, 0.1667, 0.1301], ["C", 0.3333, 0.5, 0.1301], ["C", 0.5, 0.8333, 0.1301], ["C", 0.5, 0.3333, 0.1301], ["C", 0.6667, 0.6667, 0.1301], ["C", 0.8333, 0.0, 0.1301], ["C", 0.6667, 0.1667, 0.1301], ["C", 0.8333, 0.5, 0.1301], ["C", 0.0, 0.8333, 0.1301], ["C", 0.0, 0.3333, 0.1301], ["Si", 0.1667, 0.6667, 0.1735], ["Si", 0.3333, 0.0, 0.1735], ["Si", 0.1667, 0.1667, 0.1735], ["Si", 0.3333, 0.5, 0.1735], ["Si", 0.5, 0.8333, 0.1735], ["Si", 0.5, 0.3333, 0.1735], ["Si", 0.6667, 0.6667, 0.1735], ["Si", 0.8333, 0.0, 0.1735], ["Si", 0.6667, 0.1667, 0.1735], ["Si", 0.8333, 0.5, 0.1735], ["Si", 0.0, 0.8333, 0.1735], ["Si", 0.0, 0.3333, 0.1735], ["C", 1.0, 0.5, 0.1878], ["C", 0.1667, 0.8333, 0.1878], ["C", 0.0, 0.0, 0.1878], ["C", 0.1667, 0.3333, 0.1878], ["C", 0.3333, 0.6667, 0.1878], ["C", 0.3333, 0.1667, 0.1878], ["C", 0.5, 0.5, 0.1878], ["C", 0.6667, 0.8333, 0.1878], ["C", 0.5, 1.0, 0.1878], ["C", 0.6667, 0.3333, 0.1878], ["C", 0.8333, 0.6667, 0.1878], ["C", 0.8333, 0.1667, 0.1878], ["Si", 1.0, 0.5, 0.2313], ["Si", 0.1667, 0.8333, 0.2313], ["Si", 0.0, 0.0, 0.2313], ["Si", 0.1667, 0.3333, 0.2313], ["Si", 0.3333, 0.6667, 0.2313], ["Si", 0.3333, 0.1667, 0.2313], ["Si", 0.5, 0.5, 0.2313], ["Si", 0.6667, 0.8333, 0.2313], ["Si", 0.5, 1.0, 0.2313], ["Si", 0.6667, 0.3333, 0.2313], ["Si", 0.8333, 0.6667, 0.2313], ["Si", 0.8333, 0.1667, 0.2313], ["C", 0.1667, 0.6667, 0.2458], ["C", 0.3333, 0.0, 0.2458], ["C", 0.1667, 0.1667, 0.2458], ["C", 0.3333, 0.5, 0.2458], ["C", 0.5, 0.8333, 0.2458], ["C", 0.5, 0.3333, 0.2458], ["C", 0.6667, 0.6667, 0.2458], ["C", 0.8333, 0.0, 0.2458], ["C", 0.6667, 0.1667, 0.2458], ["C", 0.8333, 0.5, 0.2458], ["C", 0.0, 0.8333, 0.2458], ["C", 0.0, 0.3333, 0.2458], ["H", 0.1667, 0.6667, 0.2704], ["H", 0.3333, 0.0, 0.2704], ["H", 0.1667, 0.1667, 0.2704], ["H", 0.3333, 0.5, 0.2704], ["H", 0.5, 0.8333, 0.2704], ["H", 0.5, 0.3333, 0.2704], ["H", 0.6667, 0.6667, 0.2704], ["H", 0.8333, 0.0, 0.2704], ["H", 0.6667, 0.1667, 0.2704], ["H", 0.8333, 0.5, 0.2704], ["H", 0.0, 0.8333, 0.2704], ["H", 0.0, 0.3333, 0.2704], ["O", 0.8293, 0.1677, 0.6658], ["O", 0.8482, 0.4664, 0.722], ["O", 0.6101, 0.1877, 0.7302], ["O", 0.0063, 0.5026, 0.668], ["O", 0.52, 0.3703, 0.9034], ["O", 0.3535, 0.9712, 0.9019], ["Zr", 0.6737, 0.6305, 0.7014], ["Zr", 0.0087, 0.6798, 0.9323], ["O", 0.5946, 0.7376, 0.725], ["O", 0.9433, 0.1091, 0.8479], ["O", 0.2036, 0.1993, 0.7928], ["O", 0.8464, 0.6958, 0.9607], ["Zr", 0.5237, 0.8911, 0.821], ["O", 0.0894, 0.6464, 0.8444], ["O", 0.3259, 0.6689, 0.9611], ["O", 0.3296, 0.717, 0.7933], ["O", 0.5357, 0.5258, 0.8542], ["Zr", 0.7805, 0.8388, 0.9336], ["O", 0.2165, 0.1954, 0.9075], ["Zr", 0.6984, 0.5097, 0.8784], ["O", 0.3228, 0.1579, 0.6663], ["O", 0.1436, 0.429, 0.7839], ["O", 0.6994, 0.8252, 0.843], ["Mg", 0.5106, 0.1182, 0.8717], ["O", 0.1091, 0.9531, 0.8448], ["Zr", 0.1922, 0.8322, 0.8692], ["O", 0.3313, 0.172, 0.9621], ["Zr", 0.0048, 0.4556, 0.7561], ["O", 0.665, 0.812, 0.6677], ["O", 0.1675, 0.8449, 0.9612], ["Mg", 0.2151, 0.0215, 0.9293], ["O", 0.3429, 0.4872, 0.9057], ["O", 0.1538, 0.8636, 0.7255], ["O", 0.8345, 0.6651, 0.8427], ["O", 0.6522, 0.0704, 0.8464], ["O", 0.3611, 0.9513, 0.8394], ["O", 0.0173, 0.6179, 0.7821], ["O", 0.7416, 0.7111, 0.8964], ["O", 0.3345, 0.1658, 0.7253], ["Zr", 0.3839, 0.3605, 0.9366], ["Zr", 0.3419, 0.3497, 0.8698], ["Mg", 0.7186, 0.1294, 0.7657], ["O", 0.8696, 0.7251, 0.7231], ["O", 0.6701, 0.331, 0.9631], ["Zr", 0.3923, 0.0187, 0.7506], ["O", 0.0324, 0.0576, 0.7258], ["Mg", 0.667, 0.3789, 0.7578], ["O", 0.846, 0.1785, 0.9617], ["O", 0.1509, 0.3184, 0.6671], ["O", 0.8867, 0.999, 0.9032], ["O", 0.514, 0.5148, 0.9646], ["Zr", 0.1912, 0.4867, 0.6955], ["Zr", 0.293, 0.0833, 0.8156], ["O", 0.604, 0.8079, 0.7863], ["Zr", 0.8404, 0.2264, 0.8658], ["Zr", 0.8987, 0.8995, 0.8636], ["O", 0.978, 0.3177, 0.9064], ["Mg", 0.4816, 0.301, 0.6921], ["O", 0.1375, 0.6081, 0.7231], ["O", 0.9702, 0.368, 0.831], ["O", 0.9856, 1.0, 0.96], ["O", 0.5269, 0.018, 0.7845], ["O", 0.9871, 0.3197, 0.7169], ["Zr", 0.3588, 0.3331, 0.7598], ["O", 0.5658, 0.4446, 0.7273], ["Mg", 0.9568, 0.1359, 0.6947], ["O", 0.4536, 0.2268, 0.779], ["Zr", 0.6887, 0.6803, 0.8063], ["O", 0.3327, 0.6561, 0.6683], ["Zr", 0.0039, 0.6707, 0.6998], ["O", 0.8458, 0.509, 0.9111], ["O", 0.8315, 0.6506, 0.667], ["O", 0.6592, 0.3189, 0.6678], ["O", 0.1867, 0.6867, 0.9099], ["O", 0.7491, 0.3753, 0.854], ["Mg", 0.5381, 0.6942, 0.8766], ["O", 0.003, 0.0084, 0.6664], ["O", 0.2309, 0.9405, 0.7811], ["O", 0.5662, 0.8265, 0.9106], ["O", 0.0014, 0.5056, 0.9605], ["O", 0.3107, 0.4758, 0.7303], ["Zr", 0.1576, 0.0192, 0.6988], ["O", 0.7157, 0.5122, 0.7934], ["Zr", 0.5773, 0.8981, 0.6991], ["Zr", 0.212, 0.5675, 0.8259], ["O", 0.4706, 0.5265, 0.7817], ["O", 0.7533, 0.0483, 0.721], ["O", 0.4285, 0.854, 0.7323], ["O", 0.6565, 0.8375, 0.966], ["O", 0.0455, 0.8426, 0.9018], ["Zr", 0.4125, 0.844, 0.9302], ["O", 0.6847, 0.1898, 0.9002], ["O", 0.8137, 0.3374, 0.7782], ["O", 0.5141, 0.4887, 0.6682], ["O", 0.1419, 0.8317, 0.6674], ["O", 0.8688, 0.8202, 0.784], ["Zr", 0.7774, 0.2749, 0.6998], ["O", 0.5136, 0.994, 0.6676], ["O", 0.1783, 0.3424, 0.9598], ["O", 0.4041, 0.2149, 0.8511], ["O", 0.3917, 0.7123, 0.8503], ["Mg", 0.0243, 0.1733, 0.9298], ["Zr", 0.8034, 0.3111, 0.9339], ["Zr", 0.8732, 0.5084, 0.8182], ["O", 0.8833, 0.1143, 0.7804], ["Mg", 0.8605, 0.956, 0.7536], ["O", 0.4957, 0.992, 0.9628], ["Zr", 0.0387, 0.2283, 0.809], ["Mg", 0.0303, 0.8001, 0.7662], ["O", 0.2228, 0.3885, 0.8406], ["Zr", 0.4276, 0.6749, 0.7589], ["Mg", 0.18, 0.5011, 0.9289]]}, "definitions": "The barrier for holes is the channel's valence edge less the insulator's, and that for electrons is the insulator's conduction edge less the channel's. By our own rule, the glass's valence edge passes over one filled level for every 20 anions, which in oxides usually puts it 0.2 to 0.7 eV under the highest, and with nitrogen can put it further. Its conduction edge passes over up to as many empty levels that are spread over fewer than ten atoms.", "run_times": ["r²SCAN and HSE06 on the channel's crystal (8 atoms): 8 s on 16 vCPUs (Intel Xeon).", "melt, quench and vibrations of the glass with PET-MAD, 6 runs (108 atoms): 1,157 to 1,258 s each on 4 vCPUs (Intel Xeon).", "r²SCAN relaxation of the glass in the DFT code, 6 runs (108 atoms): 94 to 515 s each on 16 vCPUs (AMD EPYC, Intel Xeon).", "levels of the glass in the DFT code, once with HSE06 and twice with dielectric-dependent PBE0, 6 runs (108 atoms): 250 to 481 s each on 16 vCPUs (AMD EPYC).", "melt and quench of the insulator on the channel with PET-MAD, 10 runs (280 atoms): 632 to 1,877 s each on 16 vCPUs (AMD EPYC, Intel Xeon).", "r²SCAN relaxation of the stack in the DFT code, 10 runs (376 atoms): 176 to 537 s each on 16 vCPUs (AMD EPYC, Intel Xeon)."]}